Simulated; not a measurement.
{"formula": "Fr2Te", "space_group": "Fm-3m", "property": "band gap under pressure", "method": {"name": "r²SCAN+rVV10, from cells of slightly less and more volume with the shape and atoms relaxed, at 0 K", "program": "dft", "known_error": "In our tests of r²SCAN on nine mostly stiff crystals without moments, the gap's dE/d ln V was on average 1.0 eV from the measured one and its dE/dP 7 meV per GPa, though a soft crystal's error per GPa can be many times that."}, "notes": ["The slopes leave out spin–orbit coupling, which can change them.", "The remaining notes are on the crystal's structure and ground state.", "Nearly all the compounds of Fr from which the hull is built are copies of like elements' compounds, so a missing competing phase is likelier than usual.", "The gap in r²SCAN+rVV10 is typically 20 to 30% too narrow, by our tests."], "caution": "Some of these results are doubtful; see the notes after them.", "structure": {"cell": {"a": 9}, "sites": [["Fr", "8c", 0.25, 0.25, 0.25], ["Te", "4a", 0, 0, 0]], "relaxed_in": "r²SCAN+rVV10", "starting_structure": "a guess, made by putting other elements into another crystal's structure, with its cell estimated from like compounds, by learned potentials and a fit to DFT's volumes"}, "values": {"gap_slope_with_pressure_meV_per_GPa": 78.9, "gap_slope_with_log_volume_eV": -0.92, "least_direct_gap_slope_with_log_volume_eV": -2.48, "hydrostatic_bulk_modulus_GPa": 11.7}, "ground_state": {"method": "r²SCAN+rVV10", "program": "dft", "energy_above_hull_meV_per_atom": 24, "band_gap_eV": 1.61, "band_gap_with_spin_orbit_eV": 1.53, "magnetic_order": "none"}, "notes_on_the_results": {"notes": ["With 2% less and more volume (steps of 0.02 in ln V), and the shape and atoms relaxed, the pressure changes by +0.24 and −0.22 GPa, which is a bulk modulus of 11.7 GPa.", "The r²SCAN+rVV10 gap changes by +18 meV when squeezed and by −19 meV when stretched, so dE/d ln V is −0.92 eV and dE/dP is 78.9 meV per GPa.", "The least direct gap changes by +50 meV when squeezed and by −49 meV when stretched, so its dE/d ln V is −2.48 eV and its dE/dP is 211.9 meV per GPa.", "A slope of under 1 eV in the volume is within the method's error, so even its sign is unsure.", "The remaining notes are on the crystal's structure and ground state.", "The crystal lies 24 meV per atom above another structure of this formula, one built by analogy with a form of Cs₂Se, in space group Pnma."]}, "run_times": {"this_property": ["r²SCAN+rVV10 relaxation in a fixed cell, 3 runs (3 atoms, 6×6×6 k-mesh, 1 step): 22 to 23 s each on 4 vCPUs (Intel Xeon), summing to 67 s.", "r²SCAN+rVV10 single point with band energies, 3 runs (3 atoms, 4×4×4 k-mesh, bands at 22 k-points): 10 to 18 s each on 4 vCPUs (Intel Xeon), summing to 38 s.", "Together these used 7.0 vCPU-minutes."]}}